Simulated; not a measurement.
{"formula": "Ag2ZnSiS4", "space_group": "Pmn2_1", "property": "quasiparticle band gap", "method": {"name": "G₀W₀ from r²SCAN with the DFT code's correction for the incomplete basis, without phonons or spin–orbit coupling, but for the values that name the coupling", "program": "The DFT code, with the basis correction from", "known_error": "In our tests on 29 compounds of Ag, G₀W₀ from r²SCAN with the basis correction and the self-energy's diagonal alone missed 16 measured band gaps by 0.2 eV on average (by 7% in the median) and by 0.4 at worst, and was too wide in 4 and too narrow in 12. It lay from 0.27 eV below to 0.70 eV above the 13 measured optical gaps, which excitons can lower, and differed from them by 9% in the median. Spin–orbit coupling was included in those tests."}, "notes": ["For the gap with spin–orbit coupling, each band edge is moved as the coupling moves it in r²SCAN.", "Excitons absorb light below this gap: by some tens of meV in a covalent semiconductor, by up to several tenths of an eV in an oxide, and by 1 to 4 eV where molecular ions or separate groups, such as NO₂⁻ or VO₄³⁻, hold them."], "structure": {"cell": {"a": 7.321, "b": 7.045, "c": 6.444}, "sites": [["Ag", "4b", 0.2395, 0.1662, 0], ["Zn", "2a", 0, 0.3614, 0.4809], ["Si", "2a", 0, 0.6637, 0.9849], ["S", "2a", 0, 0.3909, 0.8452], ["S", "2a", 0, 0.6522, 0.3152], ["S", "4b", 0.2387, 0.8196, 0.8904]], "relaxed_in": "r²SCAN", "starting_structure": "a calculated one from the Open Quantum Materials Database"}, "values": {"band_gap_eV": 2.88, "gap_type": "direct", "valence_top_at": "Γ", "conduction_bottom_at": "Γ", "least_direct_gap_eV": 2.88, "numerical_error_eV": 0.25, "quasiparticle_weight_at_valence_top": 0.77, "quasiparticle_weight_at_conduction_bottom": 0.81, "gap_between_the_same_states_in_r²SCAN_eV": 1.85, "gap_between_the_same_states_with_bare_exchange_eV": 9.1, "band_gap_with_spin_orbit_eV": 2.87, "least_direct_gap_with_spin_orbit_eV": 2.87}, "measured": ["Measured on Ag2ZnSiS4 (monoclinic, Pc): band gap 3.28 eV (direct).", "Measured on Ag2ZnSiS4 (Pc): optical gap 3.28 eV."], "ground_state": {"method": "r²SCAN", "program": "dft", "energy_above_hull_meV_per_atom": 14, "band_gap_eV": 1.85, "magnetic_order": "none"}, "notes_on_the_results": {"notes": ["On 16 k-points, with the screening and the empty bands cut off at 100 eV, G₀W₀'s gap is an unconverged 2.57 eV between the final edge states. Extrapolating the mesh, from 8 and 16 points, changes that by +0.03 eV. The DFT code's own correction for the incomplete basis, taken from two further runs on that finer mesh, one without it and one with it and with the program's own choice of bands and screening cutoff, changes it by +0.28 eV. The numerical error is about ±0.25 eV, mostly from the basis. The basis's share of that error isn't measured for this crystal, but is taken as 40% of the correction, and at least 0.25 eV.", "The compact d levels of Ag and Zn converge very slowly with the basis in GW, so where they form a band edge, the gap rests on the DFT code's correction for that basis, and may be off by a few tenths of an eV. Its accuracy isn't established for Zn, where the error may be larger.", "Spin–orbit coupling changes r²SCAN's gap by under 0.02 eV.", "As is usual, this G₀W₀ takes only the self-energy's diagonal, and linearises the quasiparticle equation. The weights Z are from the runs without the basis correction.", "The DFT code gives the quasiparticle levels and their correction for the basis, and our own scripts extrapolate them in k-points and interpolate them onto a denser mesh of k-points.", "The remaining notes are on the crystal's structure and ground state.", "The crystal lies 14 meV per atom above another structure of this formula, one from the Materials Project in space group Pc."]}, "run_times": {"this_property": ["G₀W₀@r²SCAN quasiparticle energies with their ground state (16 atoms, 8 k-points, 833 bands, 100 eV screening cutoff): 1.8 min on 4 vCPUs (Intel Xeon).", "G₀W₀@r²SCAN quasiparticle energies with their ground state (16 atoms, 16 k-points, 833 bands, 100 eV screening cutoff): 23 s on 16 vCPUs (AMD EPYC).", "r²SCAN single point with band energies (16 atoms, 36 k-points, bands at 2 k-points): 16 s on 4 vCPUs (Intel Xeon).", "G₀W₀@r²SCAN quasiparticle energies without the basis correction, with their ground state (16 atoms, 16 k-points, 833 bands, 100 eV screening cutoff): 3.8 min on 4 vCPUs (Intel Xeon).", "G₀W₀@r²SCAN quasiparticle energies with the basis correction, with their ground state (16 atoms, 16 k-points, 499 bands, 101 eV screening cutoff): 2.6 min on 4 vCPUs (Intel Xeon).", "r²SCAN+SOC single point with band energies (16 atoms, 36 k-points, with a search for the band edges over many further k-points): 32 s on 16 vCPUs (Intel Xeon).", "Together these used 48 vCPU-minutes."]}}